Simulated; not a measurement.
{"what": "Modifying a surface, as before an etch: added HF, on β-Si₃N₄(10-10) with 4.5 NH₂ and 4.5 NH per nm²", "coverage": "8 HF molecules in the cell, which is 6.0 per nm², or 4/3 for each (1×1) cell of the unreconstructed face", "series": "The coverage changes, through 1, 2, 4, 6 and 8 in the cell.", "method": "Plane-wave PAW DFT in our DFT code, with a smooth cutoff centred on 570 eV, a Γ-centred 2×2 mesh, a dipole correction, and Gaussian smearing of 0.02 eV, extrapolated to zero. Slabs and gases were relaxed in r²SCAN+rVV10. RPBE, rev-vdW-DF2 and HSE06 are single points on the r²SCAN+rVV10 structures and lattice, and of those only rev-vdW-DF2 has dispersion. The cell keeps the untreated lattice, so a modified layer can be strained. Energies have no zero-point, thermal or spin–orbit terms, and none is a barrier. Each slab's energy had a search for lower electronic states, spin-polarised ones included (a lighter one in HSE06). Each gas is the lowest of a few shapes, in each functional's own lowest spin, which needn't be the measured ground state.", "starting_surface": "H₃₀N₅₄Si₃₆, over 132.4 Å². The slab was cut from the bulk crystal, with six planes of Si. Its lowest layers are held at the bulk's places, and their cut bonds are capped with H. Its top was annealed with the learned potential PET-MAD-S 1.6, and r²SCAN+rVV10 then chose among several forms.", "search": "Basin hopping with short anneals, on the learned potentials PET-MAD-XS and PET-MAD-S (1.6), which have no spin, tried 19,653 structures, with the added atoms on the surface, in its bonds and beneath it. The lowest structures at a neighbouring coverage (after a further search) and with other added elements were also tried here, first on a learned potential. The structure shown was missed by this coverage's own search, and found by a further search from a neighbouring coverage's lowest. The surface's own atoms could move, but none was added or lost. A structure didn't count if a molecule had come off (but for a hydride that hydrogen bonds hold), if two like added atoms had bonded, if one lay among the held atoms, or if it stood over 6 Å above the starting top. DFT calculated 17 of them and relaxed 11, with PET-MAD-S choosing the optimiser's steps. The lowest in this cell needn't be the real surface's form, nor one that it can reach.", "known_errors": "This surface's values haven't been checked against measurements. On elemental metals, r²SCAN+rVV10 overbound 14 measured adatoms by a mean 12% of their bonds (0.41 eV), and RPBE erred by 5%. Against nine measured enthalpies of reactions among main-group gases, the bare electronic energies were off by a mean 2% (0.16 eV) in r²SCAN+rVV10, 8% in RPBE, 5% in rev-vdW-DF2 and 2% in HSE06. Against four of tungsten's fluorides, which also lack spin–orbit coupling, r²SCAN+rVV10 overbound by a mean 7% (0.9 eV). Removal energies haven't been checked against measurements, and aren't etch rates. They can jump by several eV between coverages, with how well the hole heals. Of about 1,600 whose remaining atoms another calculation also reached, a fifth were over 10% lower with the rest in its lowest known form. RPBE's removal energies can be far below the others'. In one test each on Si, TiN and HfO₂, relaxing the slabs in RPBE at its own volume raised them by 1, 5 and 19% (up to 0.65 eV), which closed under a fifth of that difference. A second search, twice as hard and from another seed, ended over 0.05 eV a cell above or below the first in 3 of 78 plain overlayers, and in 33 of 76 rebuilt layers. Those 33 differed by a median 3% of the mean reaction energy (0.04 eV), and four by over 10%. On the same structures and one k-point, VASP differed from our DFT code by a mean 0.7% in both 173 reaction energies (0.01 eV) and 100 removal energies (0.03 eV).", "lowest_structure_in_r²SCAN+rVV10": "The added atoms lie on the surface, and break none of its back bonds. Still whole: 0 of the 8 HF. Formed, and still on the surface: 4 NH₃ and 2 NH₄⁺.", "reaction_energies_eV (negative is downhill)": [{"reaction": "HF(g) → HF(surface, split or whole)", "mean_from_the_starting_surface": {"r²SCAN+rVV10": -1.43, "RPBE": -1.14, "rev-vdW-DF2": -1.34, "HSE06": -1.25}, "methods_on_its_sign": "they agree", "mean_from_6_to_8_in_the_cell": {"r²SCAN+rVV10": -1.11, "RPBE": -0.84, "rev-vdW-DF2": -1.08, "HSE06": -0.99}}], "taking_off_an_atom": {"about": "The energy to take one atom of the surface into the gas, alone or with ligands from within 5 Å. PET-MAD-S ranked up to 12 unlike atoms that have enough within that reach, mostly with only their own and the nearest others, and DFT relaxed what the easiest of those left behind. That had no further search, so each value is an upper bound on its reaction's energy in this cell. A lone atom was taken from a modified site. Bonds and moves are net changes, since a like atom can drop into the hole. Only these products were tried.", "from_this_surface": [{"leaves_as": "SiF₄(g)", "its_unpaired_electrons_in_r²SCAN+rVV10": 0, "energy_eV": {"r²SCAN+rVV10": 4.82, "RPBE": 4.05, "rev-vdW-DF2": 4.63, "HSE06": 4.56}, "methods_on_the_sign": "they agree", "bonds_cut": {"Si–N": 3, "Si–F": 2}, "net_bonds_gained_by_the_rest": {"Si–N": 1}, "its_ligands": "It had 1 of its 4 ligands, and took 3 from other atoms.", "atoms_tried": 6, "largest_move_of_the_rest_Å": 6.65, "with_the_rest_in_its_lowest_known_form": {"about": "Another calculation reached a lower structure of the remaining atoms, by taking SiF₄ off the surface with added HF (8 in the cell), in another structure of that surface. Getting there from this one may take several hops, which weren't calculated.", "energy_eV": {"r²SCAN+rVV10": 3.19, "RPBE": 2.77, "rev-vdW-DF2": 3.14, "HSE06": 2.96}}}, {"leaves_as": "NH₃(g)", "its_unpaired_electrons_in_r²SCAN+rVV10": 0, "energy_eV": {"r²SCAN+rVV10": 0.52, "RPBE": 0.35, "rev-vdW-DF2": 0.51, "HSE06": 0.45}, "methods_on_the_sign": "they agree", "its_ligands": "It had 3 of its 3 ligands already.", "atoms_tried": 6, "largest_move_of_the_rest_Å": 1.19}]}, "the_modified_layer": {"about": "All in r²SCAN+rVV10, as means over each group. For the surface's own atoms, two numbers are the values before and after the modification. Bonds are judged by distance. A back bond joins two of the starting surface's atoms, other than H and terminal groups, and counts as broken once it's 25% longer or another atom has gone into it. ICOHP (more negative for a stronger covalent bond, and not a bond energy) and the bond order ICOBI come from our DFT code's own, still provisional projection, and compare only between bonds of the same elements. Bader's charges are left out where their basins are in doubt. Löwdin's depend on the projection, and show only trends.", "added_atoms": [{"atoms": "6 F, bonded to 1 Si", "height_over_those_Å": 1.6, "Bader_charge_e": -0.88, "Löwdin_charge_e": -0.49, "F–Si": {"length_Å": 1.608, "ICOHP_eV": -8.4, "ICOBI": 0.61}}, {"atoms": "2 F, held by hydrogen bonds alone", "Bader_charge_e": -0.82, "Löwdin_charge_e": -0.63}, {"atoms": "8 H, bonded to 1 N", "height_over_those_Å": 0.33, "Bader_charge_e": 0.44, "Löwdin_charge_e": 0.34, "H–N": {"length_Å": 1.032, "range_Å": [1.01, 1.08], "ICOHP_eV": -8.7, "ICOBI": 0.82}}], "lowest_and_highest_added_atom_over_the_starting_top_Å": [-0.7, 4.01], "mean_distance_to_the_nearest_like_added_atom_Å": {"H": 2.37, "F": 3.08}, "the_surface's_atoms": [{"atoms": "2 N, bonded to 1 H of the added atoms", "rise_Å": 0.53, "Bader_charge_e": [-1.57, -1.11], "change_of_Löwdin_charge_e": 0.1}, {"atoms": "2 lifted N, bonded to 1 H of the added atoms", "rise_Å": 2.94, "Bader_charge_e": [-1.57, -1.13], "change_of_Löwdin_charge_e": 0.09}, {"atoms": "2 N, bonded to 2 H of the added atoms", "rise_Å": 1.11, "Bader_charge_e": [-1.57, -1.19], "change_of_Löwdin_charge_e": 0.31}, {"atoms": "6 Si, bonded to 1 F of the added atoms", "rise_Å": -0.07, "Bader_charge_e": [3.21, 3.26], "change_of_Löwdin_charge_e": 0.13, "back_bonds_an_atom": {"before": 3.0, "kept": 3.0}, "kept_back_bonds": {"to": "N", "length_Å": [1.733, 1.713], "ICOHP_eV": [-8.15, -8.51], "ICOBI": [0.793, 0.824]}}], "broken_back_bonds_in_the_cell": 0, "held_by_hydrogen_bonds_alone": {"NH₃": 4, "NH₄⁺": 2, "F⁻": 2}}, "levels_eV": {"about": "The edges are the highest filled and lowest empty levels on the mesh, from the vacuum over the top face. The whole slab's are often states of its untreated back, so the upper half's take only levels with a third or more of their weight above about the starting slab's middle, and can jump by 1 eV or more as a level crosses that share. They are a thin slab's, which may be surface states, and aren't the bulk's ionisation energy or electron affinity.", "edges": {"r²SCAN+rVV10": {"before": {"whole_slab": [-4.79, -0.71], "upper_half": [-4.79, -0.71]}, "after": {"whole_slab": [-4.42, -0.39], "upper_half": [-4.42, -0.39]}}, "HSE06": {"before": {"whole_slab": [-5.43, -0.76], "upper_half": [-5.43, -0.76]}, "after": {"whole_slab": [-5.12, -0.6], "upper_half": [-5.12, -0.6]}}}, "rise_of_the_vacuum_level_over_the_held_atoms'_potential": {"r²SCAN+rVV10": -0.05, "RPBE": -0.05, "rev-vdW-DF2": -0.07, "HSE06": 0.01}}, "other_structures": {"others_that_r²SCAN+rVV10_relaxed_to_within_0.01_to_0.2_eV_a_cell": 6, "some_with_other_sites_or_bonds (which needn't be the next lowest)": [{"r²SCAN+rVV10_energy_above_this_one_eV_a_cell": 0.71, "added_atoms": "8 F bonded to 1 Si; 8 H bonded to 1 N. Broken bonds of the surface's own: 6."}]}, "structure": {"about": "Relaxed in r²SCAN+rVV10, in Cartesian Å, and without its 60 deepest atoms.", "cell": [[11.558, 0.0, 0.0], [-1.572, 11.451, 0.0], [0.0, 0.0, 29.0]], "added": ["H 5.76 2.37 15.09", "H 3.08 0.01 12.79", "H 5.40 2.73 12.58", "H 7.25 0.40 12.21", "H 6.55 9.19 11.84", "H 2.66 11.38 11.52", "H 5.55 1.65 11.28", "H 1.33 3.85 11.16", "F 5.66 0.01 11.11", "F 2.72 2.37 10.83", "F -0.96 11.00 10.39", "F 9.98 1.49 10.39", "F 3.41 7.18 10.38", "F 5.63 5.30 10.38", "F 7.79 3.40 10.37", "F 1.19 9.07 10.37"], "others": ["H 6.58 3.64 14.49", "N 6.16 2.75 14.24", "H 6.92 2.13 13.93", "H 8.55 0.15 13.17", "N 7.98 0.87 12.75", "H 8.58 1.33 12.07", "H 0.16 4.73 11.90", "N 3.20 0.05 11.79", "N 5.24 2.61 11.55", "H 2.87 1.00 11.41", "H 1.08 10.75 11.37", "H 4.23 2.70 11.30", "H 5.39 8.20 11.26", "H 1.43 5.48 11.19", "H 5.21 9.82 11.15", "N 0.77 4.70 11.09", "N 5.89 9.07 11.08", "H 5.80 3.31 11.07", "H 6.67 9.11 9.29", "H 4.50 11.07 9.28", "H 9.07 7.07 9.28", "H -0.03 4.97 9.27", "H 2.08 3.06 9.26", "H 3.74 1.62 9.22", "Si 10.08 1.60 8.79", "Si -0.87 11.14 8.79", "Si 3.51 7.32 8.78", "Si 5.70 5.42 8.77", "Si 1.32 9.22 8.77", "Si 7.89 3.51 8.77", "N 0.77 10.80 8.39", "N 0.15 1.25 8.37", "N 2.95 8.89 8.37", "N 9.52 3.16 8.36", "N 7.33 5.08 8.36", "N 5.13 6.98 8.36", "N 4.14 1.44 8.30", "N -0.21 5.25 8.30", "N 4.76 10.99 8.30", "N 6.96 9.07 8.30", "N 1.97 3.33 8.28", "N 9.15 7.17 8.28", "N 4.64 4.22 8.16", "N 6.83 2.32 8.15", "N 9.03 0.41 8.15", "N 2.46 6.13 8.14", "N 9.64 9.95 8.14", "N 0.27 8.04 8.12", "Si 7.99 10.27 7.68", "Si 7.38 0.72 7.68", "Si 2.99 4.54 7.68", "Si 5.18 2.63 7.68", "Si 0.81 6.44 7.67", "Si 10.19 8.37 7.67", "Si 3.87 9.94 7.31", "Si 10.44 4.21 7.31", "Si 6.06 8.04 7.31", "Si 3.24 0.39 7.31", "Si 1.06 2.29 7.30", "Si 8.25 6.12 7.30"]}, "second_code": {"method": "r²SCAN+rVV10 single points on the same structures, in our DFT code and in VASP (600 eV), in eV. Both use one k-point, so they compare the codes and aren't converged values.", "HF(g) → HF(surface, split or whole)": {"our DFT code": -1.43, "VASP": -1.42}, "taking off SiF₄(g)": {"our DFT code": 4.82, "VASP": 4.88}}, "run_times": ["r²SCAN+rVV10 relaxation of the starting surface in our DFT code, with other functionals' single points (120 atoms): 302 s on 16 vCPUs (AMD EPYC).", "r²SCAN+rVV10 relaxations of a gas in our DFT code, with other functionals' single points, 3 runs (2 to 5 atoms): 56 to 1,851 s each on 8 vCPUs (AMD EPYC).", "relaxations with the treatment undone, on the learned potential PET-MAD-S (1.6): 32 s on 16 vCPUs (AMD EPYC 9755).", "HSE06 single points in our DFT code, from r²SCAN+rVV10's states, 2 runs (120 to 136 atoms): 30 to 69 s each on one H100.", "basin hopping on the learned potentials PET-MAD-XS and PET-MAD-S (1.6), 3 runs (136 atoms): 3,334 to 7,478 s each on 16 vCPUs (AMD EPYC, Intel Xeon).", "r²SCAN+rVV10 relaxations of a coverage's candidates in our DFT code, with other functionals' single points, 2 runs (136 atoms): 725 to 2,217 s each on 16 vCPUs (AMD EPYC, Intel Xeon 6975P-C).", "relaxations with a learned potential, and not DFT, 3 runs (136 atoms): 1 to 3 s each on one shared H100.", "r²SCAN+rVV10 relaxations of the surfaces that products leave behind, in our DFT code, with other functionals' single points (131 atoms): 2,030 s on 16 vCPUs (AMD EPYC 9755).", "single point with r²SCAN+rVV10 in our DFT code, 3 runs (120 to 136 atoms): 38 to 77 s each on 16 vCPUs (AMD EPYC, AMD EPYC 9755)."]}